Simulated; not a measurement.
{"material": "amorphous SiO₂/largely crystalline HfO₂ with an oxide layer of 75% Mg and 25% W", "family": "dipole layers between amorphous silica and largely crystalline hafnia", "design": {"dopant": "Mg", "codopant": "W", "share": 25}, "added_cations_1e14_per_cm2": {"Mg": 5.44, "W": 1.81}, "method": "Learned potentials made this structure. NEP89 quenched the two films, and PET-MAD relaxed them, and then, with every mass set to 25 u, melted the middle of the stack at 5000 K, held it at 3200 K for 4.5 ps, cooled it to 1400 K in 9 ps and then to 100 K, and relaxed it. r²SCAN at 500 eV (PAW, Γ point, dipole correction) then relaxed it for up to 12 steps, towards 0.12 eV/Å. Atoms tagged 0 stayed where the potentials put them, and those tagged 2 moved as one body. The undoped stacks' and crystalline oxides' values were calculated beforehand in the DFT code, with the same PAW files. A threshold shift is the vacuum step of a blank, which is the same stack with a layer of HfO₂, less this stack's.", "check_against_measurements": "This method missed its check: for six elements, differences between mean shifts were 0.32 V off, where 0.25 was allowed and predicting no change gives 0.44. That supports a large change's direction, and not its size. The other quantities are unchecked. No measured shift was compared for W.", "limits": "There is no silicon channel, gate metal or fixed charge, and the layer was put at the interface by hand. The potentials have no explicit long-range electrostatics. PET-MAD's energies favour large dipoles more than r²SCAN's do, so it probably exaggerates differences between layers. The slab's free faces can set its gap. The melt's height is fixed by an assumed volume for each oxide, which the added thickness mostly repeats.", "note": "This is one small glass. Its step scatters from glass to glass by 0.6 to 1.2 V, depending on the layer, so only the mean of many is a prediction. A state's shares are as the DFT code divides it among the atoms, and another division would give other shares.", "zero_of_the_shifts": "The blank only adds HfO₂ to HfO₂, which should shift nothing, yet its vacuum step lies 0.26 ± 0.05 V from that of the stack with no layer, for an unknown cause. So the zero of these shifts is unsure by about that much, and those from the blank were mostly more negative than the measured ones. This layer's mean shift is negative from the blank and positive from the stack with no layer, so the calculation doesn't show which way it moves a threshold.", "threshold_shift_of_all_cells_V": {"mean": -0.252, "standard_error": 0.067, "cells": 127, "mean_from_the_stack_with_no_layer": 0.016}, "r2SCAN": {"vacuum_step_hafnia_less_silica_eV": -1.171, "slab_gap_eV": 3.771, "highest_filled_state_shares": {"O": 0.95, "Si": 0.0, "Hf": 0.04, "Mg": 0.0, "W": 0.0}, "lowest_empty_state_shares": {"O": 0.38, "Si": 0.0, "Hf": 0.04, "Mg": 0.02, "W": 0.56}, "threshold_shift_V": -0.181, "largest_force_left_eV_per_angstrom": 0.109, "dopants": {"Mg": {"effective_coordination_number": 4.68, "oxygen_bond_angstrom": 2.052, "share_of_its_oxygens_on_Si": 0.27, "share_of_its_oxygens_on_Hf": 0.64}, "W": {"effective_coordination_number": 4.3, "oxygen_bond_angstrom": 1.823, "share_of_its_oxygens_on_Si": 0.0, "share_of_its_oxygens_on_Hf": 0.67}}, "Si_O_Si_bridges": 45, "oxygens_on_one_Si": 6, "O_O_bonds": 0}, "structure_from_the_learned_potentials": {"cell_angstrom": [10.5, 10.5, 28.0], "elements": "O O O O Si O O Si O Si O Si O O O O O Si Si O O Si Si Si O Si O O O Si O O O Si Si O O O Si O Si O O Si O Si O O Si O O O O O Si O O O O O O Si O Si Si O O O Si O O Si O O Hf O O O O O Hf O Hf Hf O O O Hf Hf O Hf Hf O O Hf Hf O O O O O O O O O Hf O O Hf Hf O O O O O O O Hf O O O Hf Hf Hf O Hf Hf O O O Hf O O O Hf O O O Hf O Hf O Hf O Mg O W Mg O O Mg O O O W O Mg Mg O O O O O Mg", "tags": "11101010110011101010101001111111010100000111000000000001100111001111000111221212221211212222211111112212122121221211212111211122221221122111212211111111111111111111", "positions_angstrom": [[2.358, 5.617, 11.179], [7.535, 8.197, 9.423], [8.965, 2.513, 12.46], [5.884, 2.443, 5.275], [0.848, 1.274, 11.325], [0.564, 1.267, 5.19], [6.594, 2.167, 11.632], [8.22, 1.629, 8.075], [8.93, 6.078, 9.093], [3.703, 5.428, 10.276], [4.979, 0.571, 7.04], [3.121, 4.092, 7.458], [7.366, 10.252, 11.033], [0.262, 9.241, 9.526], [0.978, 7.915, 11.657], [8.508, 2.124, 5.035], [9.029, 8.384, 11.503], [9.2, 8.319, 5.652], [1.342, 8.304, 8.759], [8.0, 7.351, 5.046], [5.738, 1.131, 9.45], [5.835, 0.018, 8.293], [7.496, 8.604, 11.023], [1.862, 1.843, 8.552], [3.276, 1.653, 5.406], [4.2, 7.954, 8.794], [8.45, 1.807, 9.684], [3.302, 4.862, 8.852], [10.253, 5.502, 11.291], [1.028, 6.475, 10.886], [8.171, 4.066, 10.527], [1.054, 6.789, 9.296], [7.012, 6.582, 7.323], [8.721, 5.547, 10.602], [3.934, 6.487, 5.944], [2.845, 8.718, 9.205], [9.583, 1.3, 7.272], [5.411, 6.386, 5.25], [4.66, 1.943, 6.224], [0.157, 7.94, 5.003], [6.974, 6.236, 5.722], [10.283, 0.089, 11.723], [3.207, 1.782, 9.531], [8.141, 2.585, 11.092], [1.915, 0.639, 7.46], [9.534, 1.0, 5.668], [1.792, 3.168, 7.59], [2.84, 7.321, 5.085], [8.152, 7.243, 8.283], [7.395, 0.229, 7.887], [2.162, 9.77, 5.199], [4.149, 7.168, 7.386], [7.429, 4.682, 5.403], [3.195, 5.057, 6.17], [1.643, 8.293, 5.582], [4.704, 0.216, 11.485], [4.477, 6.884, 10.012], [9.048, 9.944, 5.401], [7.467, 2.858, 7.317], [7.569, 6.312, 11.378], [4.836, 4.754, 11.182], [6.12, 0.73, 10.962], [4.41, 3.12, 7.314], [1.981, 0.748, 5.815], [3.486, 1.25, 11.088], [0.708, 1.78, 9.736], [5.333, 9.074, 8.707], [2.19, 0.353, 11.405], [7.337, 3.072, 5.709], [9.196, 7.953, 7.255], [1.437, 8.235, 7.179], [10.422, 9.084, 11.133], [4.01, 3.776, 19.361], [0.545, 8.694, 19.332], [2.257, 0.604, 22.569], [0.504, 7.003, 22.994], [4.249, 6.107, 15.752], [2.26, 9.851, 20.985], [7.631, 3.286, 15.323], [5.758, 9.858, 20.982], [9.256, 0.605, 22.567], [5.757, 7.331, 21.182], [9.239, 9.764, 18.784], [5.757, 0.608, 22.566], [0.356, 5.97, 18.986], [9.229, 5.247, 13.872], [5.757, 2.081, 21.176], [7.551, 2.181, 17.248], [7.508, 8.445, 21.465], [7.508, 4.563, 22.938], [5.757, 5.858, 22.57], [0.509, 3.19, 21.467], [4.008, 4.562, 22.942], [0.504, 3.402, 19.395], [5.71, 6.366, 12.186], [0.541, 2.106, 16.622], [2.199, 4.672, 13.974], [10.182, 5.848, 16.433], [2.519, 6.237, 17.859], [5.724, 8.745, 17.194], [0.507, 4.56, 22.939], [9.258, 7.326, 21.173], [0.525, 0.601, 18.169], [7.51, 7.005, 22.992], [7.463, 8.738, 19.312], [7.508, 3.195, 21.465], [2.257, 7.324, 21.179], [5.819, 1.083, 16.967], [4.006, 8.443, 21.469], [9.322, 4.694, 18.945], [7.508, 9.813, 22.94], [0.506, 9.81, 22.936], [7.521, 3.262, 19.232], [2.257, 2.074, 21.178], [4.428, 2.955, 14.861], [4.006, 8.757, 19.275], [4.005, 7.003, 22.997], [5.912, 4.638, 18.908], [9.258, 2.077, 21.178], [9.321, 8.316, 17.418], [5.292, 6.388, 18.347], [2.145, 4.546, 18.887], [4.007, 3.194, 21.467], [4.025, 7.591, 17.535], [7.713, 5.804, 18.808], [2.202, 10.076, 18.835], [2.257, 5.854, 22.571], [5.757, 4.609, 20.984], [4.007, 1.754, 22.993], [4.009, 9.812, 22.942], [3.995, 2.207, 16.662], [7.506, 1.755, 22.991], [9.255, 9.854, 20.982], [3.682, 2.432, 12.154], [5.775, 10.159, 18.564], [9.258, 4.603, 20.981], [0.507, 1.752, 22.997], [5.67, 3.599, 17.196], [0.662, 7.352, 17.539], [3.837, 6.968, 13.119], [9.257, 5.856, 22.565], [9.103, 1.207, 16.206], [0.508, 8.44, 21.464], [2.26, 4.602, 20.986], [5.226, 3.387, 12.736], [1.728, 7.222, 15.229], [8.949, 4.827, 15.554], [10.478, 3.948, 12.99], [2.184, 1.523, 15.596], [3.769, 0.719, 18.312], [8.861, 2.019, 14.382], [2.229, 8.769, 17.324], [10.373, 3.216, 14.957], [1.044, 2.444, 12.4], [2.957, 6.213, 14.487], [9.303, 3.564, 17.261], [7.304, 7.398, 17.751], [2.58, 2.596, 13.832], [6.256, 8.277, 11.991], [2.24, 3.26, 17.342], [7.711, 0.616, 18.572], [5.956, 5.034, 13.556], [7.496, 5.791, 16.048], [5.856, 4.521, 15.423]]}, "structure_after_r2SCAN": {"cell_angstrom": [10.5, 10.5, 28.0], "elements": "O O O O Si O O Si O Si O Si O O O O O Si Si O O Si Si Si O Si O O O Si O O O Si Si O O O Si O Si O O Si O Si O O Si O O O O O Si O O O O O O Si O Si Si O O O Si O O Si O O Hf O O O O O Hf O Hf Hf O O O Hf Hf O Hf Hf O O Hf Hf O O O O O O O O O Hf O O Hf Hf O O O O O O O Hf O O O Hf Hf Hf O Hf Hf O O O Hf O O O Hf O O O Hf O Hf O Hf O Mg O W Mg O O Mg O O O W O Mg Mg O O O O O Mg", "tags": "11101010110011101010101001111111010100000111000000000001100111001111000111221212221211212222211111112212122121221211212111211122221221122111212211111111111111111111", "positions_angstrom": [[2.302, 5.559, 11.113], [7.601, 8.235, 9.403], [9.084, 2.539, 12.37], [5.884, 2.443, 5.275], [0.902, 1.254, 11.31], [0.564, 1.267, 5.19], [6.654, 2.084, 11.667], [8.22, 1.629, 8.075], [8.897, 6.0, 9.014], [3.673, 5.414, 10.247], [4.979, 0.571, 7.04], [3.121, 4.092, 7.458], [7.421, 10.188, 10.987], [0.26, 9.242, 9.541], [0.999, 7.866, 11.626], [8.508, 2.124, 5.035], [9.082, 8.394, 11.577], [9.2, 8.319, 5.652], [1.333, 8.316, 8.752], [8.0, 7.351, 5.046], [5.764, 1.124, 9.465], [5.835, 0.018, 8.293], [7.551, 8.507, 11.046], [1.862, 1.843, 8.552], [3.276, 1.653, 5.406], [4.192, 7.966, 8.782], [8.469, 1.907, 9.659], [3.279, 4.896, 8.816], [10.213, 5.466, 11.172], [0.994, 6.448, 10.816], [7.949, 4.139, 10.672], [1.029, 6.79, 9.241], [7.012, 6.582, 7.323], [8.668, 5.548, 10.54], [3.934, 6.487, 5.944], [2.838, 8.721, 9.203], [9.583, 1.3, 7.272], [5.411, 6.386, 5.25], [4.66, 1.943, 6.224], [0.157, 7.94, 5.003], [6.974, 6.236, 5.722], [10.352, 0.08, 11.759], [3.226, 1.754, 9.486], [8.139, 2.608, 11.091], [1.915, 0.639, 7.46], [9.534, 1.0, 5.668], [1.792, 3.168, 7.59], [2.84, 7.321, 5.085], [8.152, 7.243, 8.283], [7.395, 0.229, 7.887], [2.162, 9.77, 5.199], [4.149, 7.168, 7.386], [7.429, 4.682, 5.403], [3.195, 5.057, 6.17], [1.643, 8.293, 5.582], [4.74, 0.15, 11.447], [4.455, 6.883, 10.001], [9.048, 9.944, 5.401], [7.467, 2.858, 7.317], [7.571, 6.516, 11.202], [4.82, 4.733, 11.103], [6.175, 0.657, 10.962], [4.41, 3.12, 7.314], [1.981, 0.748, 5.815], [3.543, 1.203, 11.029], [0.718, 1.773, 9.734], [5.342, 9.068, 8.705], [2.237, 0.321, 11.354], [7.337, 3.072, 5.709], [9.196, 7.953, 7.255], [1.437, 8.235, 7.179], [10.456, 9.079, 11.156], [4.161, 4.041, 18.951], [0.673, 8.982, 18.912], [2.411, 0.889, 22.157], [0.658, 7.288, 22.581], [4.309, 6.268, 15.444], [2.414, 10.136, 20.573], [7.78, 3.41, 15.065], [5.912, 10.143, 20.569], [9.41, 0.89, 22.155], [5.911, 7.616, 20.77], [9.392, 10.136, 18.302], [5.911, 0.893, 22.154], [0.571, 6.314, 18.73], [9.462, 5.409, 13.686], [5.911, 2.366, 20.764], [7.647, 2.414, 17.079], [7.662, 8.73, 21.053], [7.662, 4.848, 22.526], [5.911, 6.143, 22.158], [0.662, 3.476, 21.055], [4.162, 4.847, 22.53], [0.666, 3.687, 18.909], [5.661, 6.446, 12.036], [0.724, 2.434, 16.539], [2.254, 4.716, 13.813], [10.165, 5.985, 16.371], [2.662, 6.574, 17.502], [5.871, 9.025, 16.8], [0.661, 4.846, 22.526], [9.412, 7.611, 20.76], [0.693, 0.91, 17.971], [7.664, 7.29, 22.58], [7.613, 9.009, 18.887], [7.662, 3.48, 21.052], [2.411, 7.609, 20.767], [5.953, 1.307, 16.712], [4.16, 8.728, 21.057], [9.516, 5.082, 18.532], [7.661, 10.098, 22.528], [0.66, 10.095, 22.524], [7.658, 3.581, 18.898], [2.411, 2.359, 20.766], [4.556, 3.099, 14.632], [4.156, 9.014, 18.874], [4.159, 7.288, 22.585], [6.072, 4.963, 18.541], [9.412, 2.362, 20.766], [9.476, 8.638, 16.989], [5.415, 6.674, 17.939], [2.318, 4.898, 18.514], [4.16, 3.479, 21.055], [4.18, 7.9, 17.117], [7.856, 6.112, 18.424], [2.359, 10.321, 18.458], [2.411, 6.139, 22.159], [5.91, 4.894, 20.571], [4.16, 2.039, 22.581], [4.162, 10.097, 22.53], [4.139, 2.457, 16.486], [7.66, 2.04, 22.579], [9.409, 10.139, 20.57], [3.762, 2.4, 12.062], [5.93, 10.378, 18.268], [9.412, 4.888, 20.569], [0.661, 2.037, 22.584], [5.837, 3.825, 16.91], [0.796, 7.636, 17.185], [3.778, 7.032, 12.86], [9.411, 6.142, 22.152], [9.231, 1.3, 16.208], [0.662, 8.725, 21.052], [2.413, 4.888, 20.574], [5.284, 3.403, 12.638], [1.696, 7.316, 14.98], [9.016, 4.953, 15.319], [10.6, 3.974, 12.86], [2.314, 1.685, 15.531], [3.902, 1.023, 18.071], [9.037, 2.021, 14.303], [2.376, 9.065, 16.904], [10.482, 3.308, 14.798], [1.145, 2.431, 12.362], [2.946, 6.299, 14.266], [9.361, 3.761, 16.992], [7.446, 7.696, 17.348], [2.68, 2.635, 13.724], [6.28, 8.323, 12.042], [2.416, 3.673, 16.943], [7.774, 0.919, 18.439], [6.069, 5.11, 13.325], [7.562, 5.955, 15.692], [5.969, 4.679, 15.162]]}, "run_times": ["melt and quench of 2 cells with the learned potential PET-MAD, 64 runs (164 atoms): 1,999 to 5,488 s each on 4 vCPUs (AMD EPYC, Intel Xeon).", "r²SCAN relaxation, 128 runs (164 atoms): 104 to 896 s each on 16 vCPUs (AMD EPYC, Intel Xeon).", "HSE06 single point, 4 runs (164 atoms): 408 to 715 s each on 16 vCPUs (AMD EPYC, Intel Xeon)."]}